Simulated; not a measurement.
{"formula": "MoCo3", "space_group": "P6_3/mmc", "property": "optical response and colour of a metal", "method": {"name": "r²SCAN", "program": "dft", "known_error": "In our tests on 21 metals, its reflectance near 633 nm missed the measured one by 4 percentage points in the median, but by 19 to 28 in copper, TiN and AuAl₂, and in an earlier test by 38 in VN."}, "notes": ["The spectrum is that of independent particles, without local fields or spin–orbit coupling. The free electrons' damping isn't calculated, but taken as 0.1 eV. The transitions between bands are smeared by 0.1 eV, and their lifetimes, which would smooth peaks and dips, are left out.", "A reflectance is a flat surface's at normal incidence, and the colour is that of its mirror reflection in daylight. They and ε are means over polarisations. The film is free-standing and has that mean ε, and the sunlight is AM1.5G. The sphere is far smaller than the wavelength, and a value for a range is a mean over photon energy.", "These are the figures of the magnetic order that is given, and can change much with that order. The plasma energy and colour can be far off if the moments are false. Its magnetic order, with its orbitals, has less symmetry than the structure, and so adds to any difference between polarisations. Domains, or warmth, would average that part out.", "The lowest plasmon is taken as the first energy at which ε₁ rises through zero with an ε₂ under 2, or under 5 if that zero is sharp. The strongest peak of energy loss can lie far higher. Over 8 eV ε₁ often grazes zero, so the plasmon can be many eV wide, and another zero could have counted. Its energy hasn't been tested against measurement.", "The remaining notes are on the crystal's structure and ground state.", "r²SCAN puts the magnetic metals Cr, Fe and Co too low in energy beside many of their compounds, so one that has been made can seem unstable, most of all where that element is among its competing phases.", "A non-collinear magnetic order, of which none was calculated, may be lower.", "r²SCAN can give a metal moments that are too large, or that the real one lacks, and can choose the wrong order."], "caution": "The crystal's structure or ground state is in some doubt; see the notes after the results.", "structure": {"cell": {"a": 5.076, "c": 4.132}, "sites": [["Mo", "2c", "1/3", "2/3", 0.25], ["Co", "6h", 0.8374, 0.6748, 0.25]], "relaxed_in": "r²SCAN", "starting_structure": "a measured one from the Crystallography Open Database"}, "values": {"unscreened_plasma_energy_of_free_electrons_eV": 2.43, "polarisation_of_plasmon_and_onset": "across c", "lowest_plasmon_eV": 10.41, "interband_onset_eV": null, "reflectance_percent": {"450 nm": 69, "550 nm": 66, "633 nm": 66, "650 nm": 66}, "permittivity_at_633_nm": {"ε1": 3.4, "ε2": 49}, "interband_ε2": {"0.5 eV": 54, "0.75 eV": 62, "1 eV": 67, "1.25 eV": 60, "1.5 eV": 61, "2 eV": 48, "3 eV": 29, "5 eV": 8.7}, "colour_CIELAB": {"L*": 85, "a*": 0, "b*": -2, "C*": 2}, "sunlight_absorbed_by_an_opaque_piece_percent": 33, "daylight_through_a_10_nm_film_percent": 8, "width_of_hyperbolic_range_eV": null, "absorption_of_a_small_sphere_in_water_um2_per_um3": {"400 to 700 nm": 6.3, "700 to 1350 nm": 2.1}, "mean_interband_ε2_from_800_to_2500_nm": 62}, "ground_state": {"method": "r²SCAN", "program": "dft", "energy_above_hull_meV_per_atom": 102, "magnetic_order": "antiferromagnetic"}, "notes_on_the_results": {"notes": ["The free electrons' plasma energy is 2.43 eV (2.5 across c and 2.3 along c). The plasmon is given for light polarised across c, where the crystal conducts best. That polarisation's ε₁ first rises through zero at 0.30 eV, but with an ε₂ of 117 that is too damped to count as a plasmon. The lowest zero that is sharp, or has little loss, is the plasmon at 10.41 eV.", "Up to 8 eV, the mean ε₂ of the transitions between bands has a local peak of 71 at 0.9 eV. For light polarised across c, the ε₂ of the transitions between bands is already over 1 at 0.3 eV, the lowest energy that is looked at, so no onset is given. A clear window, in which it stays under 1 just above the plasmon, is looked for only where the plasmon lies under 5 eV.", "The absorption of a small sphere of it in water has no strong, clear peak between 0.5 and 5 eV, but rises to 45 μm² per μm³ by 5 eV. The sphere's plasmon needs ε₁ near −3.5 and a small ε₂.", "From 2.25 eV to 2.41 eV, ε₁ is negative for one polarisation and positive for another, and that is the widest of several such stretches. But to count as hyperbolic it has to be larger in size than ε₂ in both, and no such range is 0.05 eV wide. Within that stretch it comes nearest at 2.29 eV, where ε is −1.1 + 48i across c and 1.1 + 43i along c.", "The order of its spins splits polarisations that the structure makes alike, so its contrast between polarisations and any hyperbolic range may owe something to that order, and aren't given as values.", "The remaining notes are on the crystal's structure and ground state.", "In its magnetic order, a distortion strains the crystal by up to 0.9% and shifts atoms by up to 0.01 Å, which is averaged out in the structure that is given."]}, "run_times": {"this_property": ["r²SCAN single point with independent-particle optics (16 atoms, 448 k-points, 140 empty bands, spin-polarised): 4.1 h on 16 vCPUs (Intel Xeon)."]}}